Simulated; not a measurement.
{"formula": "C2H8Cl2MnN4O2", "space_group": "Iba2", "property": "relaxed structure and formation energy", "method": {"name": "r²SCAN+rVV10", "program": "dft", "known_error": "On molecular and organic crystals with hydrogen in our tests, none with a Hubbard U, it put 14 formation energies 0.1 eV per atom below their measured enthalpies, and made volumes 5% too small, on average. Its competing phases and elements may have used any of our builds. Put on one zero, their energies agreed within 0.13 meV per atom in nine of ten, but about one magnetic run in fifty ended in another state."}, "notes": ["The hull is built from a list of measured and predicted phases of these elements, in the same method. Most of those were relaxed by a learned potential and then loosely by DFT, which in a few left the potential's cell as it was.", "In our tests the cohesive energies of 22 transition metals missed by 0.4 eV per atom on average, and a compound carries its elements' errors in proportion.", "The formation energy leaves out zero-point energy, which matters with so much hydrogen, and in our tests those of compounds rich in N–H bonds lay 0.06 to 0.19 eV per atom below their measured enthalpies.", "The groups are judged by their atoms' distances, and leave out bonds to metals.", "A label such as N1 counts that element's sites, in the structure's order.", "Our list of phases has no other structure of this formula, so none was compared.", "Without a U, the gap in r²SCAN+rVV10 of a compound with moments on an open d shell can be several times too narrow.", "r²SCAN+rVV10 can choose the wrong magnetic order, or give one to a crystal that really has none."], "structure": {"cell": {"a": 8.901, "b": 12.64, "c": 7.122}, "sites": [["Mn", "4a", 0, 0, 0.0004], ["C", "8c", 0.0717, 0.2411, 0.0105], ["O", "8c", 0.0207, 0.165, 0.5097], ["N", "8c", 0.0352, 0.3323, 0.0955], ["N", "8c", 0.2034, 0.2344, 0.9213], ["H", "8c", 0.0645, 0.3377, 0.6622], ["H", "8c", 0.1064, 0.3947, 0.0983], ["H", "8c", 0.2294, 0.1629, 0.866], ["H", "8c", 0.2117, 0.2133, 0.4453], ["Cl", "8c", 0.2076, 0.0108, 0.2486]], "relaxed_in": "r²SCAN+rVV10", "before_relaxation": {"source": "a measured one from the Crystallography Open Database", "space_group": "Iba2", "cell": {"a": 9.163, "b": 12.577, "c": 7.34}, "sites": [["Mn", "4a", 0, 0, 0], ["C", "8c", 0.0714, 0.2441, 0.0085], ["O", "8c", 0.0172, 0.1679, 0.5093], ["N", "8c", 0.0362, 0.3357, 0.0878], ["N", "8c", 0.2002, 0.2366, 0.9271], ["H", "8c", 0.049, 0.3407, 0.6432], ["H", "8c", 0.0904, 0.3928, 0.0991], ["H", "8c", 0.2304, 0.1772, 0.8771], ["H", "8c", 0.2333, 0.2146, 0.4494], ["Cl", "8c", 0.1997, 0.0086, 0.2486]]}}, "values": {"formation_energy_eV_per_atom": -0.77, "energy_above_hull_meV_per_atom": 25, "cohesive_energy_eV_per_atom": 4.2, "band_gap_eV": 3.56, "gap_is_direct": false, "least_direct_gap_eV": 3.57, "density_g_per_cm3": 2.04, "volume_Å3_per_atom": 10.54, "magnetic_order": "antiferromagnetic", "kind_of_order_is_decided_in_this_method": true, "net_moment_μB_per_formula_unit": 0.0, "covalent_groups_of_non_metals_per_formula_unit": {"CH4N2O": 2}, "dimensions_of_bonding": 1, "is_polar": true, "nearest_neighbours_Å": {"N–H": 1.01, "C–O": 1.26, "Mn–O": 2.09, "H–Cl": 2.36}, "neighbours": {"Mn": "2 O at 2.09 Å (176° apart) and 4 Cl (2 at 2.56 and 2 at 2.58 Å) [MnO₂Cl₄ octahedron, angles 85 to 98°]", "C": "1 O at 1.26 Å and 2 N at 1.34 Å", "O": "1 C at 1.26 Å and 1 Mn at 2.09 Å (C–O–Mn 134°)", "N1 and N2": "2 H at 1.01 to 1.02 Å (118 to 119° apart) and 1 C at 1.34 Å", "H1": "1 N at 1.01 Å, facing 1 N at 2.58 Å (N–H···N 136°)", "H2 and H3": "1 N at 1.01 Å, facing 1 Cl at 2.36 to 2.46 Å (N–H···Cl 154 to 162°)", "H4": "1 N at 1.02 Å, facing 1 O at 1.86 Å (N–H···O 159°)", "Cl": "1 H at 2.36 Å (bonded to another atom) and 2 Mn at 2.56 and 2.58 Å (Mn–Cl–Mn 88°)"}, "shortest_distances_of_other_pairs_Å": {"Mn–Mn": 3.56}, "lowest_mixture_of_other_formulas": [{"formula": "NH4Cl", "space_group": "P-43m", "share_of_atoms": 0.632, "formation_energy_eV_per_atom": -0.706, "structure_is_from": "the Materials Project"}, {"formula": "N2", "space_group": "P4_2/mnm", "share_of_atoms": 0.105, "formation_energy_eV_per_atom": -0.047, "structure_is_from": "the Materials Project"}, {"formula": "MnCO3", "space_group": "R-3c", "share_of_atoms": 0.105, "formation_energy_eV_per_atom": -1.782, "structure_is_from": "the Materials Project"}, {"formula": "C", "share_of_atoms": 0.084}, {"formula": "Mn3O4", "space_group": "I4_1/amd", "share_of_atoms": 0.074, "formation_energy_eV_per_atom": -2.125}], "energy_above_that_mixture_meV_per_atom": 25}, "measured": ["Measured at 295 K: a = 9.163 Å, b = 12.577 Å and c = 7.340 Å (Manson et al., Inorganic Chemistry, 2015; COD 4344469). The relaxed volume is 5.3% smaller. In the measured cell, the relaxed fractional coordinates put every atom but H within 0.08 Å of its measured place, and every H within 0.21 Å. A measured place of H is often rough, above all where it was found with X-rays, which hardly see H and put it too near the atom that it is bonded to.", "Measured: volume 11.13 Å³/atom (295 K, diffraction)."], "notes_on_the_results": {"notes": ["DFT reaches this structure both by itself and after a learned potential has taken the relaxation's first steps. No distortion of lower symmetry was looked for, except any that an order of spins or orbitals brings, so the crystal may be unstable against one.", "Its volume ends 5% smaller than in the measured structure from which it began. The calculation leaves out thermal and zero-point expansion.", "Through its 2 O and 4 Cl, Mn shares edges with 2 Mn, and corners with 2 C. Through its 1 O and 2 N, C shares a corner with 1 Mn.", "The strongest bonds, judged by their lengths, form chains, and the shortest contact between those is O–H at 1.86 Å. Between atoms other than H it is O–N at 2.84 Å.", "The formation energy is relative to antiferromagnetic δ-Mn (lower in r²SCAN+rVV10 than its usual form), graphite, O₂ molecules, N₂ molecules, H₂ molecules and Cl₂ molecules.", "The relaxed crystal is itself among the listed phases, and the Materials Project or the COD lists a sample in its space group.", "The band gap is indirect, from a point near k = (0.45, 0.41, 0.53) to Γ. The least direct gap lies at the zone-boundary point k = (0, 0.5, 0.5). Here k is in the reciprocal axes of the conventional cell."]}, "run_times": {"relaxation_and_ground_state": ["The learned potential PET-OMat, first guess at the structure, which DFT may not use (38 atoms): 14 s on 4 vCPUs (AMD EPYC).", "r²SCAN+rVV10 single point, 10 runs (spin-polarised): from 10 s (38 atoms, 32 k-points, light settings) to 24 s (76 atoms, 16 k-points, light settings) on 16 vCPUs (AMD EPYC), summing to 2.5 min.", "r²SCAN+rVV10 relaxation, 4 runs (38 atoms, spin-polarised): from 22 s (16 k-points, 9 steps) to 54 s (128 k-points, 5 steps) on 16 vCPUs (AMD EPYC), summing to 2.5 min.", "r²SCAN+rVV10 single point with band energies, 2 runs (38 atoms, 128 k-points, spin-polarised): 63 s (bands at 76 k-points) and 67 s (bands at 84 k-points) on 16 vCPUs (AMD EPYC).", "Together these used 1.9 vCPU-hours."]}}